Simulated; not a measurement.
{"formula": "Pd2P", "space_group": "Fm-3m", "property": "optical response and colour of a metal", "method": {"name": "r²SCAN", "program": "dft", "known_error": "In our tests on 21 metals, its reflectance near 633 nm missed the measured one by 4 percentage points in the median, but by 19 to 28 in copper, TiN and AuAl₂, and in an earlier test by 38 in VN."}, "notes": ["The spectrum is that of independent particles, without local fields or spin–orbit coupling. The free electrons' damping isn't calculated, but taken as 0.1 eV. The transitions between bands are smeared by 0.1 eV, and their lifetimes, which would smooth peaks and dips, are left out.", "A reflectance is a flat surface's at normal incidence, and the colour is that of its mirror reflection in daylight. They and ε are means over polarisations. The film is free-standing and has that mean ε, and the sunlight is AM1.5G. The sphere is far smaller than the wavelength, and a value for a range is a mean over photon energy. The dip is the lowest clear local minimum from 390 to 750 nm, and its place is only rough.", "The lowest plasmon is taken as the first energy at which ε₁ rises through zero with an ε₂ under 2, or under 5 if that zero is sharp. The strongest peak of energy loss can lie far higher. Over 8 eV ε₁ often grazes zero, so the plasmon can be many eV wide, and another zero could have counted. Its energy hasn't been tested against measurement."], "caution": "The crystal's structure or ground state is in some doubt; see the notes after the results.", "values": {"unscreened_plasma_energy_of_free_electrons_eV": 6.79, "lowest_plasmon_eV": 19.14, "interband_onset_eV": null, "reflectance_percent": {"450 nm": 28, "550 nm": 47, "633 nm": 61, "650 nm": 63}, "permittivity_at_633_nm": {"ε1": -6.2, "ε2": 6.8}, "dip_in_reflectance": {"wavelength_nm": 410, "reflectance_percent": 25}, "interband_ε2": {"0.5 eV": 27, "0.75 eV": 30, "1 eV": 17, "1.25 eV": 9.1, "1.5 eV": 6.8, "2 eV": 6.2, "3 eV": 5.2, "5 eV": 11}, "plasmonic_quality_−ε1/ε2_at_633_nm": 0.9, "colour_CIELAB": {"L*": 75, "a*": 4, "b*": 23, "C*": 24}, "sunlight_absorbed_by_an_opaque_piece_percent": 34, "daylight_through_a_10_nm_film_percent": 52, "absorption_of_a_small_sphere_in_water_um2_per_um3": {"400 to 700 nm": 32, "700 to 1350 nm": 4.8}, "mean_interband_ε2_from_800_to_2500_nm": 18}, "structure": {"cell": {"a": 5.69}, "sites": [["Pd", "8c", 0.25, 0.25, 0.25], ["P", "4a", 0, 0, 0]], "relaxed_in": "r²SCAN", "starting_structure": "a calculated one from the Alexandria database"}, "ground_state": {"method": "r²SCAN", "program": "dft", "energy_above_hull_meV_per_atom": 73, "magnetic_order": "none"}, "notes_on_the_results": {"notes": ["The mean ε₁ first rises through zero at 2.66 eV, but with an ε₂ of 5.2 that is too damped to count as a plasmon. The lowest zero that is sharp, or has little loss, is the plasmon at 19.14 eV.", "Up to 8 eV, the mean ε₂ of the transitions between bands has local peaks of 9.3 at 3.6 eV, 11 at 5.0 eV and 5.1 at 6.7 eV. It is already over 1 at 0.3 eV, the lowest energy that is looked at, so no onset is given. A clear window, in which it stays under 1 just above the plasmon, is looked for only where the plasmon lies under 5 eV.", "Between 0.5 and 5 eV, a small sphere of it in water absorbs with its most prominent peak at 2.52 eV, where its cross-section for each volume is 40 μm² per μm³ and ε is −1.1 + 5.7i. The sphere's plasmon needs ε₁ near −3.5 and a small ε₂.", "The remaining notes are on the crystal's structure and ground state.", "Another structure of this formula, one built by analogy with a form of Pd₂As, in space group Cmc2_1, lies 5 meV per atom below the crystal."]}, "run_times": {"this_property": ["r²SCAN single point with independent-particle optics (3 atoms, 11×11×11 k-mesh, 47 bands, k·p interpolation between the k-points): 24 s on 4 vCPUs (Intel Xeon)."]}}